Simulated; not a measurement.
{"formula": "Pt2SbTe", "space_group": "R3m", "property": "electric field gradients and quadrupole couplings", "method": {"name": "r²SCAN+rVV10", "program": "our DFT code", "known_error": "In our tests on 74 crystals, 83 quadrupole couplings of various elements lay typically 10% from the measured ones, and within 25% four times in five, though small ones can be far off."}, "notes": ["The gradients are for atoms at rest. Vzz is the tensor's principal value of largest size. A coupling is the size of eQVzz/h, for the isotope's tabulated quadrupole moment Q (Stone, IAEA, INDC(NDS)-0833, 2021). A site's number counts its element's sites in the structure's order. The gradients are calculated with harder PAW data than usual, which can change the gradients at elements other than Pt by about a tenth.", "Spin–orbit coupling is left out, which can move the gradients at and beside Pt, Sb and Te. In our tests it moved some heavy elements' by next to nothing, and Bi's in Bi₂Se₃ by over half."], "caution": "Some of these results are doubtful; see the notes after them.", "values": {"sites": {"Sb": {"Vzz_1e21_V_per_m2": 5.86, "asymmetry": 0.0, "isotope": "121Sb", "quadrupole_coupling_size_MHz": 77.0, "highest_NQR_line_MHz": 23.1}, "Te": {"Vzz_1e21_V_per_m2": -8.87, "asymmetry": 0.0}}}, "structure": {"cell": {"a": 3.958, "c": 19.856}, "sites": [["Pt", "3a", 0, 0, 0], ["Pt", "3a", 0, 0, 0.2588], ["Sb", "3a", 0, 0, 0.5308], ["Te", "3a", 0, 0, 0.7305]], "relaxed_in": "r²SCAN+rVV10", "starting_structure": "a calculated one from the Alexandria database"}, "ground_state": {"method": "r²SCAN+rVV10", "program": "our DFT code", "energy_above_hull_meV_per_atom": 78, "magnetic_order": "none"}, "notes_on_the_results": {"notes": ["At Pt1, a coarser mesh of k-points changes the gradient by 16%.", "By Löwdin's projections, Pt1's d orbitals hold 9.02 electrons, and dxy + dx²−y² − (dxz + dyz)/2 − dz² is −0.07, with z along the axis of Vzz; Pt2's d orbitals hold 9.04 electrons, and dxy + dx²−y² − (dxz + dyz)/2 − dz² is −0.08, with z along the axis of Vzz. These counts move charge from anions to cations, so they compare only between sites with like neighbours, and to about 0.03 electron. A positive imbalance makes Vzz more positive, but uneven p orbitals, which aren't counted, often outweigh it.", "The gradient at Pt1 and Pt2 is what is left of large parts that cancel. In our repeats of gradients over 0.3 × 10²¹ V/m² that passed our other checks, our DFT code's and VASP's sizes differed by over a quarter at 3 of 36 sites of Pd and 12 of 55 of Pt.", "At Sb and Te, a coarser mesh of k-points may change the gradient by up to a quarter, or by 0.04 × 10²¹ V/m² where it is small."]}, "run_times": {"this_property": ["Our DFT code, r²SCAN+rVV10 single point with electric field gradients, 2 runs (4 atoms, 800 eV cutoff): 41 s (5,324 k-points) and 47 s (10,976 k-points) on 16 vCPUs.", "Our DFT code, r²SCAN+rVV10 single point (4 atoms, 2,704 k-points): 56 s on 4 vCPUs (Intel Xeon).", "Together these used 27 vCPU-minutes."]}}